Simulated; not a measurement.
{"formula": "NaErO2", "space_group": "R-3m", "property": "elastic stiffness", "method": {"name": "r²SCAN, from the stresses under strains of about 1% with the atoms relaxed, at 0 K", "program": "our DFT code", "known_error": "In our tests of r²SCAN on semiconductors and insulators without moments, the bulk modulus was typically 6% from the measured one (167 crystals), and the shear modulus 4%, mostly too high (57)."}, "notes": ["The constants are the independent ones, in Voigt's notation, with x along a and y in the plane of a and b.", "The first three moduli are a polycrystal's, as Hill's means of Reuss's and Voigt's bounds, and they give the sound speeds and the Debye temperature. The hydrostatic bulk modulus is a single crystal's, in the limit of zero pressure. The minimum conductivity is Cahill's estimate of what vibrations alone would carry in the same solid fully disordered, at high temperature, and isn't the crystal's.", "An elastically stable crystal can still have unstable vibrations.", "With 4f held in the core, any softening from those electrons' order or their response to a strain is left out. In our tests on 19 such crystals of trivalent lanthanides, eight of them elements, the bulk modulus was typically 4% from the measured one.", "The remaining notes are on the crystal's structure and ground state.", "A real form can lie above another if it is made at high pressure or temperature. DFT can also misrank two forms, as r²SCAN puts rutile above anatase, and hcp Co above bcc.", "Er is calculated as trivalent, with its 4f electrons held in the core, so their moment and levels are left out. Its PAW file is pslibrary's, regenerated with an added f projector that was set by agreement with VASP.", "The gap in r²SCAN is usually too narrow, but the 4f levels that are left out, above all Pr's and Tb's, can really lie inside a wide gap, and make the real one narrower still."], "caution": "The crystal's structure or ground state is in some doubt; see the notes after the results.", "values": {"bulk_modulus_GPa": 96.4, "shear_modulus_GPa": 63.2, "young_modulus_GPa": 155, "poisson_ratio": 0.23, "elastically_stable": true, "elastic_constants_GPa": {"C11": 254, "C12": 66.1, "C13": 35.8, "C33": 135, "C44": 40.7, "C14": -8.1}, "density_g_per_cm3": 6.9, "hydrostatic_bulk_modulus_GPa": 90.8, "bulk_modulus_bounds_GPa": [90.8, 102], "shear_modulus_bounds_GPa": [57.6, 68.7], "universal_anisotropy_index": 1.1, "bulk_over_shear_modulus": 1.53, "young_moduli_along_x_y_z_GPa": [229, 229, 127], "linear_compressibilities_along_x_y_z_per_TPa": [2.44, 2.44, 6.13], "longitudinal_sound_speed_km_per_s": 5.12, "transverse_sound_speed_km_per_s": 3.02, "mean_sound_speed_km_per_s": 3.35, "debye_temperature_K": 420, "minimum_lattice_thermal_conductivity_W_per_m_K": 1.1}, "structure": {"cell": {"a": 3.356, "c": 16.444}, "sites": [["Na", "3a", 0, 0, 0], ["Er", "3b", 0, 0, 0.5], ["O", "6c", 0, 0, 0.2371]], "relaxed_in": "r²SCAN", "starting_structure": "a measured one from the Crystallography Open Database"}, "ground_state": {"method": "r²SCAN", "program": "our DFT code", "energy_above_hull_meV_per_atom": 6, "magnetic_order_without_4f_moments": "none"}, "notes_on_the_results": {"notes": ["The remaining notes are on the crystal's structure and ground state.", "The crystal lies 6 meV per atom above another structure of this formula, a measured one (COD 1533712) in space group C2/c."]}, "run_times": {"this_property": ["Our DFT code, r²SCAN relaxation in a fixed cell for the elastic constants, 5 runs (4 atoms, 432 k-points): from 7 s (1 step) to 14 s (3 steps) on 4 vCPUs (AMD EPYC), summing to 60 s."]}}